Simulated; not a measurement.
{"formula": "La2Y2Ge2N", "space_group": "I4/mmm", "property": "electric field gradients and quadrupole couplings", "method": {"name": "r²SCAN", "program": "dft", "known_error": "In our tests on 74 crystals, none a known magnet or with a U, 83 quadrupole couplings lay typically 10% from the measured ones, but small ones can be far off, and in four salts with nearly degenerate d orbitals Fe's Mössbauer splittings were mostly 1.6 to 3 times too large."}, "notes": ["The gradients are for atoms at rest. Vzz is the tensor's principal value of largest size. A coupling is the size of eQVzz/h, for the isotope's tabulated quadrupole moment Q (Stone, IAEA, INDC(NDS)-0833, 2021).", "The gradients are those of the magnetic state, whose order, uneven filling of the orbitals or slight distortion can give a site a gradient or an asymmetry that the structure's symmetry forbids. Where it makes a site's atoms differ, the largest is given. An NQR line leaves out the hyperfine field of that order, which would split it."], "caution": "Some of these results are doubtful; see the notes after them.", "values": {"sites": {"La": {"Vzz_1e21_V_per_m2": -4.63, "asymmetry": 0.0, "isotope": "139La", "quadrupole_coupling_size_MHz": 23.1, "highest_NQR_line_MHz": 4.95}, "Y": {"Vzz_1e21_V_per_m2": -19.6, "asymmetry": 0.13}, "Ge": {"Vzz_1e21_V_per_m2": -2.48, "asymmetry": 0.0, "isotope": "73Ge", "quadrupole_coupling_size_MHz": 11.8, "highest_NQR_line_MHz": 1.96}, "N": {"Vzz_1e21_V_per_m2": 3.19, "asymmetry": 0.0, "Vzz_axis": "along c", "isotope": "14N", "quadrupole_coupling_size_MHz": 1.58, "highest_NQR_line_MHz": 1.18}}}, "structure": {"cell": {"a": 4.635, "c": 16.23}, "sites": [["La", "4e", 0, 0, 0.1715], ["Y", "4c", 0, 0.5, 0], ["Ge", "4e", 0, 0, 0.3699], ["N", "2a", 0, 0, 0]], "relaxed_in": "r²SCAN", "starting_structure": "a calculated one from the Alexandria database"}, "ground_state": {"method": "r²SCAN", "program": "dft", "energy_above_hull_meV_per_atom": 2, "magnetic_order": "antiferromagnetic"}, "notes_on_the_results": {"notes": ["By Löwdin's projections, N's p orbital along the axis of Vzz holds 1.33 electrons, and the two across it 1.45 each on average. These counts move charge from anions to cations, so they compare only between sites with like neighbours, and to about 0.03 electron. In our tests an imbalance of under 0.2 electron followed the gradient poorly.", "At La, Y and Ge, a coarser mesh of k-points may change the gradient by up to a quarter, or by 0.04 × 10²¹ V/m² where it is small.", "The remaining notes are on the crystal's structure and ground state.", "Each spin is spread over several atoms or lies between them. The spin density's absolute value adds up to 0.86 μB per formula unit, and the moments within atomic spheres, without their signs, to 0.22. The state that counts as parallel spins has a net moment of 0.78 μB per formula unit. DFT often gives a metal weak moments that the real one lacks, so this one's may not be real."]}, "run_times": {"this_property": ["r²SCAN single point with electric field gradients, 2 runs (14 atoms, spin-polarised): 90 s (256 k-points) and 2.2 min (588 k-points) on 4 vCPUs (Intel Xeon).", "r²SCAN single point (14 atoms, 256 k-points, spin-polarised): 87 s on 4 vCPUs (Intel Xeon).", "Together these used 21 vCPU-minutes."]}}